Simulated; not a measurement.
{"formula": "C5H5N3O", "space_group": "P2_1/c", "property": "orbital make-up of the electronic states", "method": {"name": "r²SCAN+rVV10, with Löwdin's projections of the states", "program": "our DFT code", "known_error": "In our tests on 61 crystals, our DFT code and VASP agreed within 0.05 eV on a centre and 1 point on a share nine times in ten, but another choice of orbitals often changes a share by 10 to 60% of itself, and typically moves a centre by 0.1 eV, or by 0.3 for an early metal's d and 0.7 for a metal's p."}, "notes": ["Our DFT code projects the states on free atoms' orbitals, made orthogonal by Löwdin's method, and our own script averages over energy, so counts and shares are approximate.", "A shell's centre is the mean energy of the middle 80% of its filled states, over all its element's atoms, and its marks are the means around their 10% and 90% points. Its count includes its share of the bonds, so a formally empty shell has one too.", "Energies are from the valence-band top, and states are counted down to −12 eV. A shell may have gaps between its marks, so its centre is a mean and needn't be a level. Weight in a distant band can pull a mark far out, and the centre too.", "The shares of the highest filled and the lowest empty state are means over any states that are degenerate with them. Those within 0.3 eV can differ, since a flatter band nearby can outweigh that state.", "The rest of the states lies in shells that aren't named, such as most elements' outer s, or in no orbital, as between the atoms.", "The remaining notes are on the crystal's structure and ground state.", "In a crystal of molecules, the gap in r²SCAN+rVV10 was typically 35 to 45% narrower than by G₀W₀ in our tests."], "caution": "Some of these results are doubtful; see the notes after them.", "structure": {"cell": {"a": 7.522, "b": 7.194, "c": 9.584, "beta": 101.62}, "sites": [["C", "4e", 0.0656, 0.1298, 0.343], ["C", "4e", 0.1161, 0.269, 0.4434], ["C", "4e", 0.2432, 0.2226, 0.5641], ["C", "4e", 0.2646, 0.5671, 0.977], ["C", "4e", 0.3534, 0.7434, 0.4921], ["H", "4e", 0.0396, 0.6555, 0.2507], ["H", "4e", 0.0573, 0.0937, 0.9268], ["H", "4e", 0.288, 0.1772, 0.1486], ["H", "4e", 0.4031, 0.7612, 0.7104], ["H", "4e", 0.4987, 0.5691, 0.6366], ["O", "4e", 0.3575, 0.6487, 0.3844], ["N", "4e", 0.142, 0.5384, 0.8577], ["N", "4e", 0.3172, 0.0536, 0.5826], ["N", "4e", 0.426, 0.6898, 0.6237]], "relaxed_in": "r²SCAN+rVV10", "starting_structure": "a measured one from the Crystallography Open Database"}, "values": {"filled_shells": {"C 2p": {"electrons_per_atom": 2.5, "centre_eV": -5.31, "lower_mark_eV": -10.3, "upper_mark_eV": -1.4}, "H 1s": {"electrons_per_atom": 0.6, "centre_eV": -6.4, "lower_mark_eV": -10.4, "upper_mark_eV": -3.3}, "O 2p": {"electrons_per_atom": 4.7, "centre_eV": -2.62, "lower_mark_eV": -6.4, "upper_mark_eV": -0.3}, "N 2p": {"electrons_per_atom": 3.8, "centre_eV": -4.06, "lower_mark_eV": -9.6, "upper_mark_eV": -0.3}}, "shares_within_0.3_eV_of_the_valence_band_top_percent": {"N 2p": 58, "O 2p": 17, "C 2p": 11, "H 1s": 4, "the rest": 10}, "shares_within_0.3_eV_of_the_conduction_band_bottom_percent": {"C 2p": 61, "N 2p": 26, "O 2p": 8, "the rest": 5}, "shares_of_the_highest_filled_state_percent": {"N 2p": 64, "C 2p": 12, "O 2p": 9, "H 1s": 4, "the rest": 11}, "shares_of_the_lowest_empty_state_percent": {"C 2p": 62, "N 2p": 24, "O 2p": 9, "the rest": 5}}, "ground_state": {"method": "r²SCAN+rVV10", "program": "our DFT code", "energy_above_hull_meV_per_atom": 195, "magnetic_order": "none"}, "notes_on_the_results": {"notes": ["What a shell has below the lowest energy that is counted, as in the 2s bands of N, O and F, is left out, so its count can be short. That limit may run through a band here, so the marks and centres of C 2p and H 1s may depend on it.", "The remaining notes are on the crystal's structure and ground state.", "Its volume ends 8% smaller than in the measured structure from which it began. The calculation leaves out thermal and zero-point expansion."]}, "run_times": {"this_property": ["Our DFT code, r²SCAN+rVV10 single point with density of states (56 atoms, 48 k-points, 384-point k-mesh for the density of states): 3.2 min on 16 vCPUs (Intel Xeon)."]}}